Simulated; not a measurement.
{"formula": "SrAl2S4", "space_group": "Cccm", "property": "Seebeck coefficient against doping and temperature", "of": {"carriers": "holes"}, "method": {"name": "Boltzmann equation at a constant relaxation time, on HSE06's bands with spin–orbit coupling, as our own script fitted them to its levels and r²SCAN's", "program": "The DFT code and BoltzTraP2 26.3.1", "known_error": "In our only tests with gaps over 1 eV in r²SCAN, on three oxides and TiCoSb, whose gaps reach 2.2 eV, it fell short of all 14 measured coefficients, typically by a third. Our checks add no k-points between the lines that a note describes, so a value can occasionally be off by several times what they show, above all where many bands cross near an edge, as in a supercell."}, "notes": ["Each mass is that of one parabolic band with as many holes and the same conductivity or Seebeck coefficient.", "The values without an axis are for grains of all orientations side by side.", "While one sign of carrier conducts, the coefficient depends on how the relaxation time changes with energy, and not on its length. The second set of values has scattering in proportion to the density of states, which in doped crystals missed measurements by more, nearly always falling short, and sometimes had the wrong sign.", "The highest power factor is sought among the dopings of 10¹⁷ to 10²¹ per cm³ that give the coefficient the carriers' own sign, and leave the Fermi level within 0.5 eV of the gap.", "Doping only moves the Fermi level in the static crystal's bands, which is crude at 10²¹ per cm³. Phonon drag and polarons are left out, and whether the crystal can be so doped or so heated isn't calculated.", "The remaining notes are on the crystal's structure and ground state.", "A real form can lie above another if it is made at high pressure or temperature. DFT can also misrank two forms, as r²SCAN puts rutile above anatase, and hcp Co above bcc.", "The gap in r²SCAN is typically 20 to 30% too narrow, by our tests."], "caution": "The crystal's structure or ground state is in some doubt; see the notes after the results.", "values": {"net_doping_per_cm3": [1e+18, 1e+19, 1e+20, 1e+21], "seebeck_coefficient_microvolt_per_K": {"300 K": [639, 441, 248, 83], "600 K": [720, 522, 325, 138], "900 K": [763, 565, 367, 174]}, "seebeck_coefficient_with_scattering_by_density_of_states_microvolt_per_K": {"300 K": [578, 381, 196, 56], "600 K": [673, 475, 280, 101], "900 K": [720, 521, 324, 134]}, "seebeck_coefficient_by_axis_microvolt_per_K": {"a": {"300 K": [646, 448, 255, 92], "600 K": [735, 537, 340, 157], "900 K": [785, 586, 389, 198]}, "b": {"300 K": [615, 417, 224, 67], "600 K": [697, 499, 302, 120], "900 K": [742, 543, 346, 155]}, "c": {"300 K": [705, 506, 304, 97], "600 K": [748, 550, 350, 148], "900 K": [775, 576, 377, 177]}}, "conductivity_over_relaxation_time_1e18_per_ohm_m_s": {"300 K": [0.027, 0.27, 2.6, 22], "600 K": [0.023, 0.22, 2.2, 20], "900 K": [0.019, 0.19, 1.9, 17]}, "conductivity_over_relaxation_time_by_axis_1e18_per_ohm_m_s": {"a": {"300 K": [0.018, 0.18, 1.8, 16], "600 K": [0.017, 0.17, 1.6, 16], "900 K": [0.015, 0.15, 1.5, 14]}, "b": {"300 K": [0.047, 0.47, 4.4, 29], "600 K": [0.033, 0.33, 3.2, 25], "900 K": [0.025, 0.25, 2.4, 20]}, "c": {"300 K": [0.015, 0.15, 1.6, 21], "600 K": [0.018, 0.18, 1.8, 19], "900 K": [0.017, 0.17, 1.7, 16]}}, "fermi_level_below_the_valence_band_top_eV": {"300 K": [-0.12, -0.06, 0.0, 0.1], "600 K": [-0.31, -0.19, -0.07, 0.08], "900 K": [-0.52, -0.34, -0.16, 0.04]}, "conductivity_mass_in_electron_masses": {"300 K": [1.0, 1.1, 1.1, 1.3], "600 K": [1.3, 1.3, 1.3, 1.4], "900 K": [1.5, 1.5, 1.5, 1.7]}, "seebeck_mass_in_electron_masses": {"300 K": [3.1, 3.1, 3.1, 2.9], "600 K": [2.9, 2.9, 2.9, 2.7], "900 K": [2.7, 2.7, 2.7, 2.5]}, "highest_power_factor_over_relaxation_time_1e10_W_per_m_K2_s": {"300 K": 20, "600 K": 39, "900 K": 51}, "doping_at_that_power_factor_per_cm3": {"300 K": 3e+20, "600 K": 7e+20, "900 K": 9e+20}, "seebeck_coefficient_at_that_power_factor_microvolt_per_K": {"300 K": 156, "600 K": 171, "900 K": 180}, "gap_of_these_bands_eV": 5.0}, "structure": {"cell": {"a": 5.936, "b": 10.555, "c": 10.584}, "sites": [["Sr", "4a", 0, 0, 0.25], ["Al", "8l", 0.001, 0.2606, 0], ["S", "8k", 0.25, 0.25, 0.1614], ["S", "8l", 0.2337, 0.911, 0]], "relaxed_in": "r²SCAN", "starting_structure": "a calculated one from the Materials Project"}, "ground_state": {"method": "r²SCAN", "program": "dft", "energy_above_hull_meV_per_atom": 9, "magnetic_order": "none"}, "notes_on_the_results": {"notes": ["The bands are r²SCAN's, corrected by a fit to HSE06's own levels at 42 k-points. Near the edges the fit misses a point that is left out of it by about 6 meV, on average.", "The bands have a gap of 5.00 eV, against a gap of 4.36 eV in r²SCAN with spin–orbit coupling.", "Within 0.3 eV of their top, the valence bands have maxima at the zone-boundary point k = (0, 0, 0.5) (one valley, shared by 2 bands), at a point near k = (0, 0.47, 0) (2 valleys, 0.03 eV lower), at Γ (one valley, 0.09 eV lower), at the zone-boundary point k = (0, 1, 0) (one valley, 0.10 eV lower) and further off at other points. Here k is in the reciprocal axes of the conventional cell. Valleys with a barrier of under 15 meV between them count as one. Where two bands cross, the interpolation can make the crossing look like a valley.", "The sums count the calculated bands' states within 1.2 eV of the band edges, with BoltzTraP2's limit on the Fermi function's argument (fd._FD_XMAX) set to 60. For the second set, our script finds the mean squared velocity at each energy in bins of 0.005 meV, on up to eight randomly shifted k-meshes.", "BoltzTraP2 interpolated the bands from 541 k-points that symmetry leaves distinct, and misses further points near the edges by about 1 meV. The crystal's lattice planes lie up to 10.6 Å apart, so each k-point near a band edge was put on a line of 12 across the zone, at right angles to those planes. As a check, the sums were repeated with lines of half as many, and with a Fourier series that is smoother from one line to the next, each time with other random shifts. That changes the given tables of Seebeck coefficients and conductivities by 1% or less, with a coefficient's size taken as at least 86 μV/K and at most 500.", "The remaining notes are on the crystal's structure and ground state.", "The crystal lies 9 meV per atom above another structure of this formula, one from the Materials Project in space group Fddd."]}, "run_times": {"this_property": ["r²SCAN+SOC single point with band energies, 7 runs (14 atoms, 32 k-points): from 8 s (bands at 5 k-points) to 49 s (bands at 98 k-points) on 16 vCPUs (AMD EPYC), summing to 2.3 min.", "Gaussian-process model of a hybrid's correction to the bands, 3 runs: 1 to 2 s each on 4 vCPUs (AMD EPYC), summing to 5 s.", "HSE06+SOC single point with band energies, 2 runs (14 atoms, 18 k-points, light settings): 84 s (bands at 15 k-points) and 2.0 min (bands at 19 k-points) on 16 vCPUs (AMD EPYC).", "r²SCAN+SOC single point with band energies, 3 runs (14 atoms, 32 k-points): from 61 s (bands at 108 k-points) to 94 s (bands at 107 k-points) on 16 vCPUs (Intel Xeon), summing to 4.1 min.", "BoltzTraP2, band interpolation and Boltzmann transport, 3 runs (14 atoms, 19 bands): from 29 s to 38 s (both of those: 541 irreducible k-points) on 4 vCPUs (AMD EPYC), summing to 1.7 min.", "BoltzTraP2, band interpolation and search for valleys (14 atoms, 19 bands, 224 irreducible k-points): 7 s on 4 vCPUs (AMD EPYC).", "Together these used 2.8 vCPU-hours."]}}